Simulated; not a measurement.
{"formula": "AuPF6", "space_group": "Fm-3m", "property": "elastic stiffness", "method": {"name": "r²SCAN, from the stresses under strains of about 1% with the atoms relaxed, at 0 K", "program": "dft", "known_error": "In our tests of r²SCAN on semiconductors and insulators without moments, the bulk modulus was typically 6% from the measured one (167 crystals), and the shear modulus 4%, mostly too high (57)."}, "notes": ["The constants are the independent ones, in Voigt's notation.", "The values leave out spin–orbit coupling.", "The remaining notes are on the crystal's structure and ground state.", "In our tests on compounds of Rh, Ir, Pd, Pt or Au with oxygen or a halogen, the gap in r²SCAN was typically 30 to 50% narrower than HSE06's, which may itself be too wide.", "With spin–orbit coupling a gap in r²SCAN is usually too narrow, so it needn't be nearer the real one than the gap without."], "caution": "Some of these results are doubtful; see the notes after them.", "structure": {"cell": {"a": 8.264}, "sites": [["Au", "4a", 0, 0, 0], ["P", "4b", 0.5, 0.5, 0.5], ["F", "24e", 0.3042, 0, 0]], "relaxed_in": "r²SCAN", "starting_structure": "a calculated one from the Alexandria database"}, "values": {"bulk_modulus_GPa": null, "shear_modulus_GPa": null, "young_modulus_GPa": null, "poisson_ratio": null, "elastically_stable": false, "elastic_constants_GPa": {"C11": 33.9, "C12": 29.9, "C44": -0.9}, "density_g_per_cm3": 4.02}, "ground_state": {"method": "r²SCAN", "program": "dft", "energy_above_hull_meV_per_atom": 159, "magnetic_order": "none"}, "notes_on_the_results": {"notes": ["The crystal is mechanically unstable, and has no moduli: the strain ε₆ lowers its energy. That strain's stiffness is so near zero that a small error could reverse this."]}, "run_times": {"this_property": ["r²SCAN relaxation in a fixed cell for the elastic constants, 3 runs (8 atoms, 5×5×5 k-mesh): from 11 s (1 step) to 25 s (4 steps) on 4 vCPUs (Intel Xeon), summing to 61 s."]}}